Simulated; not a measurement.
{"material": "amorphous Ti₅₅N₂₅Si₂₀", "nominal_atomic_percent": {"N": 25, "Si": 20, "Ti": 55}, "how_its_cells_were_made": "The learned potential PET-MAD-S 1.6 cooled 6 melts of about 100 atoms (starting temperature 2700 to 3100 K) at 60 to 200 K/ps, with its pressure corrected to DFT's, to 45% of their starting temperature, and then to 300 K in a few ps. VASP, in r²SCAN at one k-point, without spin, then relaxed each glass's atoms and volume at 0 K. Springs keep nitrogen atoms from pairing while a cell is hot, so a real melt might lose that nitrogen as gas. So fast a quench leaves more disorder than a real glass has, and the composition may really crystallise or unmix. A quench can leave far fewer Si–N bonds than a sputtered film has.", "cell": "Number 4 of 6. One cell's values scatter about the glass's.", "atoms_in_the_cell": {"N": 26, "Si": 20, "Ti": 56}, "structure": {"method": "A learned potential's quench, relaxed in r²SCAN by VASP.", "cubic_cell_side_angstrom": 11.049, "positions_angstrom": {"N": [[6.78, 9.78, 10.84], [7.22, 9.86, 3.22], [3.68, 6.18, 4.51], [4.68, 4.41, 6.63], [5.93, 2.85, 8.95], [3.14, 2.44, 8.22], [1.4, 0.29, 5.21], [8.51, 0.55, 1.53], [6.49, 6.39, 7.77], [9.03, 7.11, 7.53], [9.88, 5.76, 10.5], [1.75, 7.79, 3.4], [9.26, 9.71, 6.83], [0.84, 4.87, 8.62], [8.21, 1.08, 9.59], [6.65, 6.01, 4.8], [1.81, 10.71, 7.7], [3.4, 10.18, 3.92], [10.99, 6.55, 5.1], [8.94, 4.62, 7.78], [9.57, 0.37, 3.93], [1.61, 6.14, 0.79], [0.48, 8.07, 7.12], [2.6, 3.49, 0.08], [4.93, 4.56, 10.77], [10.07, 6.0, 2.31]], "Si": [[4.37, 8.92, 7.96], [2.39, 10.18, 10.73], [5.67, 10.97, 7.07], [0.16, 8.95, 10.61], [7.25, 1.58, 6.07], [5.15, 2.02, 4.51], [6.84, 3.78, 2.28], [7.66, 8.41, 10.09], [4.69, 1.41, 2.22], [3.43, 6.85, 8.75], [10.66, 1.96, 7.58], [4.4, 0.58, 11.04], [7.12, 6.02, 0.98], [1.67, 3.27, 3.22], [10.83, 2.3, 11.01], [8.89, 3.4, 3.48], [5.36, 8.9, 5.85], [4.37, 7.59, 1.42], [0.96, 3.7, 5.91], [0.71, 10.45, 1.46]], "Ti": [[9.88, 8.63, 8.51], [1.39, 9.77, 3.83], [7.65, 1.3, 3.43], [0.7, 6.4, 10.02], [8.21, 5.89, 3.35], [5.07, 6.32, 6.07], [1.51, 3.02, 9.37], [6.55, 11.0, 1.34], [5.41, 5.91, 3.15], [4.91, 2.47, 7.2], [2.53, 5.9, 2.79], [3.47, 0.31, 8.68], [4.1, 2.86, 9.92], [8.37, 10.44, 5.2], [1.88, 8.06, 1.29], [9.26, 4.6, 1.06], [3.53, 4.19, 4.94], [7.13, 8.06, 4.38], [10.39, 1.48, 2.3], [6.28, 0.7, 9.43], [3.32, 5.57, 10.89], [4.13, 3.77, 1.62], [5.46, 10.59, 3.97], [9.17, 9.91, 2.63], [9.45, 7.31, 0.71], [10.81, 4.87, 4.02], [10.85, 1.51, 4.95], [1.68, 7.34, 5.55], [7.12, 8.31, 7.58], [10.15, 4.16, 9.38], [2.18, 1.58, 0.87], [6.72, 8.42, 1.65], [1.97, 1.58, 6.83], [8.2, 6.03, 9.15], [2.69, 4.59, 7.64], [10.77, 5.89, 7.1], [3.16, 10.24, 6.03], [3.57, 10.21, 1.92], [2.82, 1.15, 3.97], [7.89, 5.87, 6.43], [9.22, 3.51, 6.06], [8.77, 0.29, 7.83], [5.39, 5.0, 8.61], [9.67, 7.97, 5.78], [6.64, 3.8, 10.72], [6.56, 3.92, 5.0], [8.89, 10.48, 10.81], [3.8, 8.17, 3.86], [10.81, 7.49, 3.32], [4.83, 9.07, 10.41], [0.52, 0.22, 9.26], [7.83, 2.95, 8.38], [8.42, 2.04, 0.26], [0.3, 10.11, 6.52], [1.8, 8.81, 8.5], [1.06, 4.27, 1.03]]}}, "density": {"method": "The volume that VASP's r²SCAN gave after the learned potential's quench.", "known_error": "Against 31 measured amorphous metals it was 3% high on average, and its root-mean-square error in a change was 9%.", "g_per_cm3": 4.44}, "resistivity": {"method": "Calculated by the Kubo–Greenwood formula, in r²SCAN without spin, by our plane-wave PAW DFT code, at 500 eV on a shifted 3×3×3 mesh. The formula's delta function is broadened to a half-width of 0.1 eV at 1/e of its height. The conductivity is averaged over the axes. The structure is VASP's relaxed one, with no thermal motion, so the temperature enters only by the Fermi function. Spin–orbit coupling, localisation beyond the cell, and a real sample's impurities, voids and surfaces are left out.", "known_error": "It narrowly missed our bar on 93 measured amorphous metals with under 40% of Mn, Fe and Co. It was about 10% low on average, and the root-mean-square error of the logarithm was 26% (32% among films), against 53% for one constant. By a split made afterwards, the 71 that are based on transition metals give 21% against 28%, with 83% of clearly different pairs in the right order, where our bar is 85%. All ten that measure over 300 µΩ cm came out at 0.4 to 0.7 of that. Only one of the 93 held nitrogen, and none was a boride or phosphide of an early transition metal.", "at_300_k_microohm_cm": 225.0, "at_other_broadenings_microohm_cm": {"0.05 eV": 247.0, "0.2 eV": 224.0, "0.4 eV": 212.0}, "notes_on_the_results": {"cautions": ["The ten checked alloys that were calculated at over 200 µΩ cm came out at 0.5 to 1.4 of their measured values, and mostly too low."]}}, "density_of_states": {"method": "Our sums over the same levels, in r²SCAN without spin, by our plane-wave PAW DFT code, each broadened by exp(−x²/s²) with s = 0.15 eV, and counting both spins.", "known_error": "It wasn't checked against measurements. A measured Sommerfeld coefficient is larger than the bare one, by the electrons' coupling to vibrations and spins.", "at_the_fermi_level_per_ev_and_atom": 0.55}, "run_times": ["r²SCAN ground state and Kubo–Greenwood sums in our DFT code (102 atoms): 155 s on 16 vCPUs (AMD EPYC)."]}